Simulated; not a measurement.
{"formula": "EuCrTeO6", "space_group": "P-31c", "property": "orbital make-up of the electronic states", "method": {"name": "r²SCAN, with Löwdin's projections of the states", "program": "our DFT code", "known_error": "In our tests on 61 crystals, our DFT code and VASP agreed within 0.05 eV on a centre and 1 point on a share nine times in ten, but another choice of orbitals often changes a share by 10 to 60% of itself, and typically moves a centre by 0.1 eV, or by 0.3 for an early metal's d and 0.7 for a metal's p."}, "notes": ["Our DFT code projects the states on free atoms' orbitals, made orthogonal by Löwdin's method, and our own script averages over energy, so counts and shares are approximate.", "The values leave out spin–orbit coupling.", "The remaining notes are on the crystal's structure and ground state.", "r²SCAN puts Eu's filled 4f levels too high, which narrows the gap of a compound of divalent Eu or closes it, and its volume can be 5% too small. It also binds trivalent Eu too weakly, by about 0.6 eV for each Eu atom beyond its usual error, in our test against measurement.", "Beside the open 4f shell of trivalent Ce, Eu or Yb, the gap in r²SCAN usually opens at the 4f levels, and was 4 to 8 times too narrow in our tests on five oxides.", "r²SCAN can choose the wrong magnetic order, or give one to a crystal that really has none."], "caution": "The crystal's structure or ground state is in some doubt; see the notes after the results.", "structure": {"cell": {"a": 5.128, "c": 10.121}, "sites": [["Eu", "2b", 0, 0, 0], ["Cr", "2c", "1/3", "2/3", 0.25], ["Te", "2d", "2/3", "1/3", 0.25], ["O", "12i", 0.0053, 0.3721, 0.6438]], "relaxed_in": "r²SCAN", "starting_structure": "a calculated one from the Materials Project"}, "values": {"filled_shells": null, "shares_of_the_band_edges_percent": null}, "ground_state": {"method": "r²SCAN", "program": "our DFT code", "energy_above_hull_meV_per_atom": 0, "magnetic_order": "ferromagnetic", "kind_of_order_is_decided_in_this_method": false}, "notes_on_the_results": {"notes": ["A run for this analysis departs from the ground state's: the gap between the same k-points is 0.19 eV in place of 0.07. So one of the two isn't converged, or they are in different states. For that reason its figures, which follow, don't count as the crystal's values. Filled states per atom, of the shells that this analysis covers, with their centre, and in brackets their mean energies around the 10% and the 90% mark: Eu 5d, 1.0 electrons at −4.04 eV (−6.61 to −2.03); Eu 4f, 6.3 electrons at −0.90 eV (−1.67 to −0.43); Cr 3d, 4.0 electrons at −2.15 eV (−5.49 to −0.06); Te 5s, 0.7 electrons at −10.18 eV (−10.35 to −7.78); Te 5p, 1.2 electrons at −6.40 eV (−6.71 to −4.77); O 2p, 4.9 electrons at −3.52 eV (−6.32 to −1.85). Energies are from the valence-band top, and states are counted down to −12 eV, or −17 for Te 5s. A shell may have gaps between its marks, and a little weight in a distant band can pull either one far out. The d shell of Eu is wide enough to take in part of its neighbours' states, so its count can be too high.", "A run for this analysis departs from the ground state's: the gap between the same k-points is 0.19 eV in place of 0.07. So one of the two isn't converged, or they are in different states. For that reason its figures, which follow, don't count as the crystal's values. States within 0.3 eV of the valence-band top: 55% Cr 3d, 25% O 2p, 15% Eu 4f, 1% Eu 5d, 1% Te 5p and 3% in other orbitals. The highest filled state itself is 58% Cr 3d, 30% O 2p, 8% Eu 4f, 1% Eu 5d and 3% in other orbitals. States within 0.3 eV of the conduction-band bottom: 70% Eu 4f, 14% Cr 3d and 14% O 2p. The lowest empty state itself is 90% Eu 4f, 6% O 2p and 3% Cr 3d. The analysis covers only Eu 5d, Eu 4f, Cr 3d, Te 5s, Te 5p and O 2p, so any other shell, such as the s of Eu and Cr, counts among the other orbitals, however large its part. The other spin's edge lies 1.73 eV below the top and 2.31 eV above the bottom. The top and the bottom have the same spin.", "The remaining notes are on the crystal's structure and ground state.", "Learned potentials relaxed some other structures of this formula and put them higher, and DFT didn't calculate them, so one may still be lower.", "Its Eu has a moment of about 6 μB, which marks it as trivalent, or nearly so. The real trivalent ion has no moment in its ground state, since its orbital moment, which is left out here, cancels its spin. r²SCAN also puts its one empty majority-spin 4f level at or just above the Fermi level, which closes any real gap or makes it far too narrow.", "The magnetic order is undecided, since the lowest states are too close to rank with confidence.", "A distortion to a lower symmetry strains the crystal by up to 0.3%, which is averaged out in the structure that is given."]}, "run_times": {"this_property": ["Our DFT code, r²SCAN single point with density of states (18 atoms, 256 k-points, 1,014-point k-mesh for the density of states, spin-polarised): 7.1 min on 16 vCPUs (AMD EPYC).", "Our DFT code, r²SCAN single point with density of states (18 atoms, 864 k-points, 1,014-point k-mesh for the density of states, spin-polarised): 12 min on 32 vCPUs (AMD EPYC).", "Our DFT code, r²SCAN single point with density of states, with its SCF unconverged (18 atoms, 864 k-points, 1,014-point k-mesh for the density of states, spin-polarised): 7.8 min on 16 vCPUs (AMD EPYC).", "Together these used 10 vCPU-hours."]}}